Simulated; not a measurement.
{"material": "amorphous SiO₂/largely crystalline HfO₂ with an oxide layer of Th", "family": "dipole layers between amorphous silica and largely crystalline hafnia", "design": {"dopant": "Th", "codopant": null, "share": 50}, "added_cations_1e14_per_cm2": {"Th": 7.26}, "method": "Learned potentials made this structure. NEP89 quenched the two films, and PET-MAD relaxed them, and then, with every mass set to 25 u, melted the middle of the stack at 5000 K, held it at 3200 K for 4.5 ps, cooled it to 1400 K in 9 ps and then to 100 K, and relaxed it. r²SCAN at 500 eV (PAW, Γ point, dipole correction) then relaxed it for up to 12 steps, towards 0.12 eV/Å. Atoms tagged 0 stayed where the potentials put them, and those tagged 2 moved as one body. The undoped stacks' and crystalline oxides' values were calculated beforehand in the DFT code, with the same PAW files. A threshold shift is the vacuum step of a blank, which is the same stack with a layer of HfO₂, less this stack's.", "check_against_measurements": "This method missed its check: for six elements, differences between mean shifts were 0.32 V off, where 0.25 was allowed and predicting no change gives 0.44. That supports a large change's direction, and not its size. The other quantities are unchecked. No measured shift was compared for Th.", "limits": "There is no silicon channel, gate metal or fixed charge, and the layer was put at the interface by hand. The potentials have no explicit long-range electrostatics. PET-MAD's energies favour large dipoles more than r²SCAN's do, so it probably exaggerates differences between layers. The slab's free faces can set its gap. The melt's height is fixed by an assumed volume for each oxide, which the added thickness mostly repeats.", "note": "This is one small glass. Its step scatters from glass to glass by 0.6 to 1.2 V, depending on the layer, so only the mean of many is a prediction. A state's shares are as the DFT code divides it among the atoms, and another division would give other shares.", "zero_of_the_shifts": "The blank only adds HfO₂ to HfO₂, which should shift nothing, yet its vacuum step lies 0.26 ± 0.05 V from that of the stack with no layer, for an unknown cause. So the zero of these shifts is unsure by about that much, and those from the blank were mostly more negative than the measured ones.", "threshold_shift_of_all_cells_V": {"mean": -0.469, "standard_error": 0.066, "cells": 127, "mean_from_the_stack_with_no_layer": -0.197}, "r2SCAN": {"vacuum_step_hafnia_less_silica_eV": -1.164, "slab_gap_eV": 4.387, "highest_filled_state_shares": {"O": 0.9, "Si": 0.0, "Hf": 0.02, "Th": 0.08}, "lowest_empty_state_shares": {"O": 0.4, "Si": 0.0, "Hf": 0.6, "Th": 0.0}, "threshold_shift_V": -0.539, "largest_force_left_eV_per_angstrom": 0.094, "dopants": {"Th": {"effective_coordination_number": 5.73, "oxygen_bond_angstrom": 2.337, "share_of_its_oxygens_on_Si": 0.3, "share_of_its_oxygens_on_Hf": 0.67}}, "Si_O_Si_bridges": 42, "oxygens_on_one_Si": 12, "O_O_bonds": 0}, "structure_from_the_learned_potentials": {"cell_angstrom": [10.5, 10.5, 30.0], "elements": "O O O O O Si Si Si Si O Si Si O O O O O O O O Si Si O O Si Si O O O O Si O O Si Si O O Si O O Si Si Si Si O Si O O O O O O Si Si O O O Si O O O O O Si O O O O O Si O O Hf O Hf Hf Hf Hf O O O O O O O O O O O Hf O O O O O O O O O O O O O O Hf Hf Hf O O O O O Hf Hf Hf O O O O O Hf Hf Hf Hf Hf Hf O Hf O Hf Hf O O O O O Hf Hf O O Hf O O O O O Th Th O O Th Th O O O Th O O O Th O O Th O O O O Th", "tags": "011010011110010011100101011000111100001111111011100001110000000000111001221111211121211221222121121212211212212121211212122122221122111121222112111111111111111111111111", "positions_angstrom": [[1.5, 6.109, 8.766], [1.707, 6.525, 16.697], [1.797, 0.383, 12.532], [9.453, 1.032, 5.439], [10.366, 8.597, 12.7], [4.208, 8.184, 6.444], [9.647, 2.476, 6.234], [7.384, 5.131, 12.364], [0.723, 7.829, 11.58], [2.196, 8.545, 11.231], [8.231, 4.428, 9.591], [3.072, 6.487, 8.632], [7.533, 4.379, 8.135], [9.052, 9.906, 14.683], [8.498, 3.562, 5.82], [2.8, 2.696, 7.758], [2.373, 1.489, 10.144], [1.536, 3.002, 14.102], [4.159, 7.029, 12.588], [9.347, 2.106, 7.797], [7.524, 4.675, 6.549], [0.878, 7.007, 15.361], [7.769, 8.031, 7.878], [3.382, 4.731, 13.519], [6.704, 9.218, 7.907], [10.486, 6.54, 9.039], [9.547, 2.174, 14.57], [3.265, 4.152, 5.674], [8.193, 6.123, 6.164], [9.105, 8.671, 5.638], [3.095, 3.161, 13.79], [6.522, 1.099, 10.553], [9.058, 0.505, 9.963], [8.064, 1.498, 10.79], [9.963, 10.041, 5.95], [0.976, 9.902, 5.431], [5.645, 8.907, 6.722], [2.952, 1.328, 8.622], [4.258, 0.019, 11.307], [0.086, 5.796, 14.707], [4.616, 5.767, 13.512], [2.98, 7.112, 11.495], [2.954, 0.994, 11.613], [8.22, 2.335, 13.637], [7.977, 6.516, 12.877], [2.338, 2.895, 6.201], [8.36, 1.298, 12.369], [3.656, 6.584, 10.131], [7.351, 5.154, 10.736], [3.351, 7.867, 7.797], [0.69, 3.065, 6.069], [9.98, 10.101, 7.572], [4.397, 5.188, 6.312], [5.319, 0.117, 10.073], [5.958, 9.262, 9.405], [5.871, 4.954, 12.907], [5.934, 4.643, 6.109], [2.359, 10.478, 6.046], [3.961, 5.355, 7.88], [3.424, 9.337, 5.624], [2.252, 0.192, 7.678], [2.692, 1.472, 5.451], [4.458, 0.77, 8.886], [8.807, 7.499, 6.771], [10.143, 7.243, 7.634], [4.354, 6.725, 5.697], [10.301, 7.6, 10.256], [9.63, 5.211, 9.376], [8.421, 2.955, 10.229], [9.003, 0.622, 8.354], [7.481, 0.161, 7.924], [1.53, 6.402, 11.899], [4.024, 5.109, 24.14], [5.174, 3.358, 24.565], [8.168, 8.708, 20.403], [5.557, 6.962, 19.208], [0.075, 3.863, 15.18], [0.187, 10.491, 19.003], [10.423, 3.368, 24.569], [1.69, 10.372, 20.905], [6.865, 1.334, 18.812], [3.936, 3.352, 19.775], [2.731, 3.365, 24.516], [1.881, 4.977, 18.815], [5.494, 5.109, 22.751], [8.705, 4.132, 16.07], [9.499, 2.003, 19.099], [5.493, 8.611, 22.749], [10.42, 10.366, 24.564], [5.529, 10.275, 18.408], [7.978, 10.365, 24.515], [8.02, 8.615, 22.557], [5.494, 1.612, 22.746], [4.765, 5.973, 17.576], [2.729, 10.362, 24.512], [9.381, 8.88, 18.647], [0.73, 3.387, 16.948], [2.773, 1.617, 22.557], [4.582, 1.302, 17.378], [2.771, 8.616, 22.552], [7.259, 3.389, 20.888], [5.171, 10.361, 24.562], [5.168, 6.859, 24.564], [2.003, 7.774, 14.474], [8.707, 8.972, 16.598], [1.359, 10.367, 23.039], [2.959, 1.568, 20.445], [8.022, 5.113, 22.56], [10.419, 6.864, 24.565], [4.125, 8.421, 18.698], [7.977, 6.868, 24.515], [9.978, 0.293, 17.096], [6.612, 3.361, 23.04], [7.97, 1.499, 20.449], [1.362, 3.368, 23.041], [4.169, 0.066, 20.011], [9.276, 6.986, 20.486], [8.023, 1.617, 22.558], [6.846, 10.322, 20.951], [7.981, 3.365, 24.516], [2.904, 5.059, 20.492], [4.021, 8.61, 24.138], [9.272, 8.614, 24.143], [8.077, 5.251, 20.423], [6.608, 6.861, 23.04], [9.275, 5.114, 24.144], [2.727, 6.866, 24.508], [4.027, 1.611, 24.14], [1.636, 6.894, 20.798], [0.592, 3.333, 18.932], [6.61, 10.362, 23.039], [0.243, 8.616, 22.753], [4.985, 6.326, 14.981], [9.685, 4.701, 19.339], [4.118, 6.654, 20.536], [6.991, 5.536, 18.769], [9.275, 1.616, 24.144], [2.849, 8.638, 20.327], [0.245, 1.62, 22.753], [2.772, 5.111, 22.555], [1.357, 6.865, 23.036], [1.699, 1.545, 18.88], [1.549, 3.35, 20.904], [0.243, 5.115, 22.751], [7.004, 1.981, 14.63], [6.792, 6.914, 20.933], [5.11, 0.54, 15.064], [4.216, 3.486, 17.353], [7.517, 7.836, 15.366], [3.944, 2.739, 15.127], [7.194, 5.71, 16.397], [0.916, 10.06, 14.359], [8.2, 3.849, 13.003], [2.97, 10.08, 15.24], [6.768, 8.596, 18.851], [0.199, 6.83, 18.679], [5.124, 9.313, 16.599], [9.382, 10.416, 20.576], [6.257, 3.547, 16.916], [8.199, 1.95, 16.862], [6.008, 9.734, 13.589], [0.058, 8.309, 15.916], [3.648, 7.806, 16.248], [7.215, 10.482, 16.686], [3.586, 2.219, 12.538], [8.885, 6.837, 17.28], [1.493, 8.855, 18.839], [7.878, 8.7, 13.292]]}, "structure_after_r2SCAN": {"cell_angstrom": [10.5, 10.5, 30.0], "elements": "O O O O O Si Si Si Si O Si Si O O O O O O O O Si Si O O Si Si O O O O Si O O Si Si O O Si O O Si Si Si Si O Si O O O O O O Si Si O O O Si O O O O O Si O O O O O Si O O Hf O Hf Hf Hf Hf O O O O O O O O O O O Hf O O O O O O O O O O O O O O Hf Hf Hf O O O O O Hf Hf Hf O O O O O Hf Hf Hf Hf Hf Hf O Hf O Hf Hf O O O O O Hf Hf O O Hf O O O O O Th Th O O Th Th O O O Th O O O Th O O Th O O O O Th", "tags": "011010011110010011100101011000111100001111111011100001110000000000111001221111211121211221222121121212211212212121211212122122221122111121222112111111111111111111111111", "positions_angstrom": [[1.5, 6.109, 8.766], [1.917, 6.765, 16.61], [1.742, 0.406, 12.449], [9.453, 1.032, 5.439], [10.341, 8.645, 12.67], [4.208, 8.184, 6.444], [9.647, 2.476, 6.234], [7.403, 5.156, 12.375], [0.699, 7.872, 11.557], [2.153, 8.573, 11.116], [8.264, 4.452, 9.581], [3.072, 6.487, 8.632], [7.533, 4.379, 8.135], [9.044, 10.019, 14.643], [8.498, 3.562, 5.82], [2.8, 2.696, 7.758], [2.385, 1.524, 10.135], [1.588, 2.969, 13.946], [4.186, 7.109, 12.519], [9.347, 2.106, 7.797], [7.524, 4.675, 6.549], [1.087, 7.166, 15.241], [7.769, 8.031, 7.878], [3.353, 4.765, 13.205], [6.704, 9.218, 7.907], [10.487, 6.513, 9.028], [9.659, 2.247, 14.491], [3.265, 4.152, 5.674], [8.193, 6.123, 6.164], [9.105, 8.671, 5.638], [3.129, 3.23, 13.643], [6.509, 1.031, 10.589], [9.063, 0.529, 9.959], [8.038, 1.494, 10.778], [9.963, 10.041, 5.95], [0.976, 9.902, 5.431], [5.645, 8.907, 6.722], [2.952, 1.328, 8.622], [4.217, -0.045, 11.274], [0.339, 5.885, 14.641], [4.628, 5.761, 13.327], [2.958, 7.168, 11.465], [2.942, 0.961, 11.579], [8.305, 2.356, 13.593], [7.862, 6.439, 13.206], [2.338, 2.895, 6.201], [8.4, 1.305, 12.341], [3.65, 6.584, 10.127], [7.578, 5.331, 10.76], [3.351, 7.867, 7.797], [0.69, 3.065, 6.069], [9.98, 10.101, 7.572], [4.397, 5.188, 6.312], [5.298, 0.082, 10.067], [5.945, 9.237, 9.392], [5.822, 4.915, 12.633], [5.934, 4.643, 6.109], [2.359, 10.478, 6.046], [3.961, 5.355, 7.88], [3.424, 9.337, 5.624], [2.252, 0.192, 7.678], [2.692, 1.472, 5.451], [4.458, 0.77, 8.886], [8.807, 7.499, 6.771], [10.143, 7.243, 7.634], [4.354, 6.725, 5.697], [10.249, 7.542, 10.263], [9.699, 5.125, 9.279], [8.294, 2.969, 10.218], [9.003, 0.622, 8.354], [7.481, 0.161, 7.924], [1.523, 6.463, 11.914], [4.317, 5.34, 24.011], [5.467, 3.589, 24.436], [8.424, 8.931, 20.277], [5.825, 7.167, 19.07], [0.257, 3.962, 15.095], [0.43, 10.708, 18.814], [10.716, 3.598, 24.44], [1.965, 10.603, 20.788], [7.026, 1.589, 18.736], [4.177, 3.572, 19.619], [3.024, 3.596, 24.387], [2.126, 5.188, 18.68], [5.787, 5.34, 22.622], [8.977, 4.205, 16.062], [9.722, 2.217, 18.901], [5.786, 8.842, 22.62], [10.713, 10.597, 24.435], [5.747, 10.457, 18.169], [8.271, 10.596, 24.386], [8.313, 8.846, 22.428], [5.788, 1.843, 22.617], [5.0, 6.2, 17.418], [3.022, 10.593, 24.383], [9.652, 9.061, 18.541], [1.117, 3.591, 16.79], [3.066, 1.848, 22.428], [4.859, 1.537, 17.143], [3.064, 8.847, 22.423], [7.521, 3.616, 20.772], [5.464, 10.592, 24.433], [5.461, 7.09, 24.435], [2.214, 7.915, 14.366], [8.86, 9.07, 16.566], [1.652, 10.598, 22.91], [3.211, 1.786, 20.314], [8.315, 5.344, 22.43], [10.712, 7.094, 24.436], [4.407, 8.646, 18.539], [8.27, 7.099, 24.386], [10.25, 0.441, 16.9], [6.905, 3.592, 22.91], [8.207, 1.72, 20.311], [1.655, 3.599, 22.912], [4.404, 0.284, 19.848], [9.524, 7.2, 20.372], [8.316, 1.848, 22.429], [7.126, 10.54, 20.842], [8.274, 3.596, 24.387], [3.15, 5.286, 20.36], [4.314, 8.841, 24.008], [9.565, 8.845, 24.014], [8.327, 5.468, 20.284], [6.901, 7.092, 22.911], [9.568, 5.344, 24.014], [3.02, 7.097, 24.379], [4.32, 1.842, 24.011], [1.904, 7.112, 20.659], [0.844, 3.539, 18.778], [6.903, 10.593, 22.91], [0.536, 8.847, 22.624], [5.019, 6.206, 14.827], [9.953, 4.913, 19.232], [4.387, 6.852, 20.386], [7.221, 5.721, 18.645], [9.568, 1.847, 24.015], [3.123, 8.901, 20.168], [0.538, 1.851, 22.624], [3.066, 5.342, 22.426], [1.65, 7.096, 22.907], [1.941, 1.76, 18.751], [1.803, 3.569, 20.765], [0.536, 5.346, 22.622], [7.088, 2.015, 14.588], [7.046, 7.137, 20.804], [5.015, 0.737, 14.808], [4.407, 3.727, 17.211], [7.513, 8.011, 15.421], [4.017, 2.991, 14.992], [7.448, 5.847, 16.22], [0.886, 10.309, 14.385], [8.215, 3.854, 12.953], [2.974, 10.324, 15.175], [7.028, 8.79, 18.722], [0.46, 7.038, 18.596], [5.25, 9.57, 16.35], [9.638, 10.653, 20.405], [6.47, 3.788, 16.744], [8.271, 2.09, 16.788], [6.046, 9.808, 13.493], [0.177, 8.43, 15.723], [3.892, 7.922, 16.074], [7.454, 10.56, 16.802], [3.677, 2.128, 12.541], [9.125, 6.979, 17.176], [1.755, 9.08, 18.712], [7.901, 8.753, 13.301]]}, "run_times": ["melt and quench of 2 cells with the learned potential PET-MAD, 64 runs (168 atoms): 2,776 to 5,001 s each on 4 vCPUs (AMD EPYC, Intel Xeon).", "r²SCAN relaxation, 127 runs (168 atoms): 162 to 802 s each on 16 vCPUs (AMD EPYC, Intel Xeon).", "HSE06 single point, 4 runs (168 atoms): 509 to 933 s each on 16 vCPUs (AMD EPYC, Intel Xeon)."]}